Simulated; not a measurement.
{"material": "amorphous Zn₀.₉Al₀.₁O₀.₇₆N₀.₁₉ on Si", "family": "amorphous insulators on silicon, germanium and other cubic channels", "design": {"channel": "Si", "host": "Zn", "guest": "Al", "share": 0.1, "nitrogen": 0.2}, "what": "one periodic stack of amorphous Zn₀.₉Al₀.₁O₀.₇₆N₀.₁₉ and Si(001), with two interfaces", "formula": "Al8Zn72N18O73Si88", "method": "A stack is periodic, with two abrupt interfaces on Si(001), and has no native oxide, interlayer, hydrogen or fixed charge. The insulator has just enough extra anions to take the electrons of the faces' cut bonds. The insulator was melted and quenched between the faces by the learned potential PET-MAD, with every mass set to 25 u, under restraints that keep the channel whole, its back bonds free of anions, the anions apart and the film unpolarised. Then r²SCAN relaxed it for up to about eight steps at one k-point, with the channel's inner planes held, and lined up the two sides by the potentials at their atoms. The insulator's edges are medians over 6 cells of the glass alone, which PET-MAD quenched and r²SCAN relaxed. They are from PBE0 with 1/ε∞ of exact exchange, in one snapshot of PET-MAD's zero-point and 300 K vibrations. The channel's edges are HSE06's at r²SCAN's lattice, with the valence edge raised as spin–orbit coupling raises r²SCAN's. The code is our DFT code, but for the channel's lattice and spin–orbit shift and the glass's ε∞, which are VASP's.", "check_against_measurements": {"summary": "This method failed its check, against internal photoemission from one group on 12 channels and photoemission from seven groups on silicon. Between channels, a change in the insulator's conduction edge over the channel's valence edge was 0.68 eV off (root mean square), where 0.5 was allowed and predicting no change gives 0.70. A change of insulator was 0.69 eV off for electrons, against 0.64, and 0.87 for holes, against 0.92. Without silica, both were about twice as far off as predicting no change. Against internal photoemission, the conduction edges of insulators other than silica lay 0.5 eV too low on silicon, on average, and 0.5 eV too high on germanium. Barriers for holes were 0.7 eV too high on average, and Al₂O₃'s and HfO₂'s on silicon 0.9 to 2.3 eV too high. Nine of the alloy channels weren't compared, SiGe among them. The channel's gap, which the barrier for electrons subtracts, is unchecked, as are the density, the permittivity and the bonds.", "properties": {}}, "caveats": ["The potential feels no long-range field, and it sets where the ions near the interface end up, and so the interface's dipole. Melting eight pairs again in r²SCAN moved their mean barriers by up to 0.7 eV, and the standard errors leave that out.", "A stack has a gap if r²SCAN gives it over 0.3 eV at its one k-point. The others are averaged in, and the mean is unsound if they are the majority.", "By our own rule, a cell is partly crystallised if its cations' strongest Bragg peak is over half a perfect crystal's. Glassy ones have 0.15 to 0.4 of it, and some lie between.", "The hybrid's gaps of these glasses can miss those of real films by about 2 eV either way. Silica's is 9.9 eV against a measured 8.9 (Afanas'ev and Stesmans, 2000)."], "this_stack": {"electron_barrier_ev": null, "hole_barrier_ev": null, "r2scan_gap_at_one_k_point_ev": 0.031}, "mean_of_all_stacks": {"electron_barrier_ev": null, "hole_barrier_ev": null, "percent_with_a_gap": 30.0}, "partly_crystallised": false, "strongest_bragg_peak_of_the_cations": 0.16, "mean_atom_of_the_channel_faces": {"bonds_to_insulator_anions": 2.0, "bonds_to_insulator_cations": 0.188, "bonds_along_the_face": 0.0, "share_with_under_four_bonds": 0.0}, "largest_force_left_ev_angstrom": 0.129, "quench_ps": 15.3, "structure_from_learned_potential": {"lattice_angstrom": [[10.88, 0.0, 0.0], [0.0, 10.88, 0.0], [0.0, 0.0, 34.399]], "sites_fractional": [["Si", 0.9755, 0.9704, 0.3963], ["Si", 0.2702, 0.264, 0.3961], ["Si", 0.981, 0.4791, 0.3985], ["Si", 0.2715, 0.772, 0.3968], ["Si", 0.4766, 0.9878, 0.3943], ["Si", 0.7622, 0.2778, 0.3991], ["Si", 0.4661, 0.4848, 0.3956], ["Si", 0.7675, 0.7515, 0.398], ["Si", 0.122, 0.3708, 0.3582], ["Si", 0.3717, 0.125, 0.354], ["Si", 0.1243, 0.874, 0.3564], ["Si", 0.3665, 0.6252, 0.3551], ["Si", 0.6198, 0.38, 0.3581], ["Si", 0.8692, 0.1243, 0.3598], ["Si", 0.6235, 0.8679, 0.3594], ["Si", 0.876, 0.6191, 0.3562], ["Si", 0.9966, 0.2463, 0.3181], ["Si", 0.2462, 0.9988, 0.3159], ["Si", 0.0004, 0.7471, 0.317], ["Si", 0.2434, 0.4974, 0.3167], ["Si", 0.5021, 0.2507, 0.3168], ["Si", 0.7467, 0.9979, 0.3187], ["Si", 0.4986, 0.7487, 0.3172], ["Si", 0.7476, 0.4986, 0.3168], ["Si", 0.125, 0.125, 0.2767], ["Si", 0.375, 0.375, 0.2767], ["Si", 0.125, 0.625, 0.2767], ["Si", 0.375, 0.875, 0.2767], ["Si", 0.625, 0.125, 0.2767], ["Si", 0.875, 0.375, 0.2767], ["Si", 0.625, 0.625, 0.2767], ["Si", 0.875, 0.875, 0.2767], ["Si", 0.0, 0.0, 0.2372], ["Si", 0.25, 0.25, 0.2372], ["Si", 0.0, 0.5, 0.2372], ["Si", 0.25, 0.75, 0.2372], ["Si", 0.5, 0.0, 0.2372], ["Si", 0.75, 0.25, 0.2372], ["Si", 0.5, 0.5, 0.2372], ["Si", 0.75, 0.75, 0.2372], ["Si", 0.125, 0.375, 0.1977], ["Si", 0.375, 0.125, 0.1977], ["Si", 0.125, 0.875, 0.1977], ["Si", 0.375, 0.625, 0.1977], ["Si", 0.625, 0.375, 0.1977], ["Si", 0.875, 0.125, 0.1977], ["Si", 0.625, 0.875, 0.1977], ["Si", 0.875, 0.625, 0.1977], ["Si", 0.0, 0.25, 0.1581], ["Si", 0.25, 0.0, 0.1581], ["Si", 0.0, 0.75, 0.1581], ["Si", 0.25, 0.5, 0.1581], ["Si", 0.5, 0.25, 0.1581], ["Si", 0.75, 0.0, 0.1581], ["Si", 0.5, 0.75, 0.1581], ["Si", 0.75, 0.5, 0.1581], ["Si", 0.125, 0.125, 0.1186], ["Si", 0.375, 0.375, 0.1186], ["Si", 0.125, 0.625, 0.1186], ["Si", 0.375, 0.875, 0.1186], ["Si", 0.625, 0.125, 0.1186], ["Si", 0.875, 0.375, 0.1186], ["Si", 0.625, 0.625, 0.1186], ["Si", 0.875, 0.875, 0.1186], ["Si", 0.0006, 0.0022, 0.0786], ["Si", 0.2494, 0.2497, 0.0773], ["Si", 0.9954, 0.5048, 0.0793], ["Si", 0.2472, 0.7543, 0.0798], ["Si", 0.4954, 0.0027, 0.0771], ["Si", 0.7532, 0.2504, 0.0788], ["Si", 0.4987, 0.5031, 0.079], ["Si", 0.7461, 0.7521, 0.0774], ["Si", 0.1204, 0.3793, 0.0407], ["Si", 0.3693, 0.126, 0.0342], ["Si", 0.126, 0.88, 0.0394], ["Si", 0.3741, 0.6331, 0.0412], ["Si", 0.6315, 0.3843, 0.0407], ["Si", 0.8815, 0.1275, 0.038], ["Si", 0.6198, 0.8759, 0.0371], ["Si", 0.8728, 0.6292, 0.0379], ["Si", 0.9754, 0.2864, 0.9986], ["Si", 0.2568, 0.9805, 0.9936], ["Si", 0.0224, 0.7341, 0.0006], ["Si", 0.2292, 0.5236, 0.0037], ["Si", 0.5328, 0.2348, 0.0023], ["Si", 0.7375, 0.0163, 0.0003], ["Si", 0.469, 0.7759, 0.9967], ["Si", 0.7673, 0.4918, 0.9957], ["Zn", 0.9817, 0.2973, 0.7399], ["O", 0.9803, 0.7827, 0.9569], ["O", 0.4415, 0.2292, 0.51], ["O", 0.9599, 0.7991, 0.5945], ["Zn", 0.77, 0.8167, 0.6773], ["O", 0.7721, 0.5334, 0.5949], ["Zn", 0.1941, 0.3837, 0.8691], ["N", 0.9227, 0.9502, 0.8896], ["Zn", 0.503, 0.5386, 0.8522], ["O", 0.7098, 0.9541, 0.4823], ["Zn", 0.1903, 0.5735, 0.4592], ["Zn", 0.1385, 0.7637, 0.5949], ["O", 0.9623, 0.9, 0.7829], ["O", 0.006, 0.5028, 0.9079], ["O", 0.7394, 0.227, 0.5324], ["N", 0.6565, 0.7639, 0.8914], ["Zn", 0.0801, 0.8923, 0.6723], ["O", 0.2332, 0.2044, 0.4383], ["O", 0.8432, 0.4942, 0.5034], ["O", 0.4887, 0.4575, 0.8018], ["Zn", 0.3465, 0.6345, 0.9366], ["N", 0.1993, 0.7585, 0.6524], ["O", 0.4656, 0.2429, 0.5903], ["Zn", 0.4074, 0.413, 0.6081], ["Zn", 0.3348, 0.1977, 0.5544], ["Zn", 0.5837, 0.9884, 0.6751], ["O", 0.2309, 0.729, 0.9068], ["Al", 0.5813, 0.8948, 0.6001], ["O", 0.9776, 0.579, 0.66], ["Zn", 0.0807, 0.151, 0.4628], ["Zn", 0.6923, 0.1551, 0.7228], ["Al", 0.21, 0.3049, 0.6741], ["O", 0.8954, 0.0161, 0.5532], ["O", 0.5882, 0.7243, 0.7567], ["Zn", 0.7306, 0.5787, 0.5411], ["O", 0.7402, 0.6819, 0.4402], ["O", 0.5323, 0.2942, 0.9582], ["Zn", 0.7556, 0.674, 0.8555], ["O", 0.511, 0.7668, 0.5023], ["O", 0.18, 0.8413, 0.8259], ["Zn", 0.4235, 0.6934, 0.5584], ["Zn", 0.9797, 0.6461, 0.7126], ["O", 0.2634, 0.4409, 0.6481], ["O", 0.2984, 0.4764, 0.9641], ["N", 0.1857, 0.0172, 0.9493], ["Zn", 0.6307, 0.308, 0.6573], ["O", 0.7031, 0.5506, 0.9579], ["Zn", 0.3593, 0.9709, 0.7281], ["Zn", 0.3642, 0.1216, 0.4705], ["Zn", 0.5822, 0.1622, 0.5494], ["Zn", 0.9187, 0.1782, 0.6682], ["O", 0.7434, 0.7561, 0.5348], ["Zn", 0.9057, 0.8373, 0.5407], ["O", 0.8739, 0.3744, 0.4075], ["N", 0.8137, 0.272, 0.904], ["Zn", 0.2081, 0.2338, 0.7958], ["Zn", 0.0995, 0.1478, 0.6067], ["O", 0.2704, 0.7887, 0.5583], ["Zn", 0.4339, 0.1954, 0.7214], ["O", 0.8729, 0.1515, 0.726], ["O", 0.3068, 0.2766, 0.8987], ["O", 0.2832, 0.9683, 0.4877], ["O", 0.3718, 0.3706, 0.4058], ["O", 0.6527, 0.6851, 0.6767], ["Zn", 0.8886, 0.9727, 0.7366], ["N", 0.5505, 0.1645, 0.6795], ["O", 0.7056, 0.9568, 0.7226], ["O", 0.3801, 0.8773, 0.4072], ["O", 0.8592, 0.118, 0.828], ["O", 0.5887, 0.971, 0.5545], ["Zn", 0.9971, 0.5562, 0.8558], ["N", 0.1253, 0.625, 0.9874], ["Zn", 0.8282, 0.4956, 0.7836], ["Zn", 0.4167, 0.1418, 0.6366], ["Zn", 0.1792, 0.1778, 0.926], ["O", 0.0935, 0.5808, 0.586], ["N", 0.8795, 0.6207, 0.8211], ["Zn", 0.9813, 0.3975, 0.4823], ["Zn", 0.3709, 0.816, 0.4726], ["N", 0.3214, 0.1341, 0.8177], ["Zn", 0.0859, 0.6429, 0.9321], ["Zn", 0.627, 0.8883, 0.7677], ["Zn", 0.7158, 0.3624, 0.495], ["Al", 0.8968, 0.1738, 0.5408], ["O", 0.5714, 0.214, 0.7646], ["Zn", 0.1221, 0.8654, 0.4636], ["Zn", 0.9689, 0.7204, 0.7872], ["O", 0.4309, 0.6989, 0.8325], ["O", 0.4007, 0.9647, 0.8788], ["O", 0.0466, 0.2618, 0.9561], ["Zn", 0.4145, 0.17, 0.8652], ["Zn", 0.8672, 0.1134, 0.8921], ["Zn", 0.3506, 0.8431, 0.6447], ["O", 0.6709, 0.5252, 0.8767], ["Zn", 0.7146, 0.2787, 0.9492], ["Zn", 0.1531, 0.5771, 0.642], ["O", 0.9804, 0.2332, 0.499], ["Zn", 0.5269, 0.8447, 0.8599], ["O", 0.5823, 0.9715, 0.8138], ["Zn", 0.8925, 0.4326, 0.6784], ["O", 0.463, 0.8579, 0.6935], ["O", 0.4906, 0.5546, 0.4351], ["Zn", 0.035, 0.9367, 0.9325], ["Zn", 0.7754, 0.8711, 0.9137], ["O", 0.3169, 0.3224, 0.7136], ["Zn", 0.9213, 0.6275, 0.6066], ["O", 0.5737, 0.2401, 0.8465], ["O", 0.9744, 0.787, 0.491], ["Al", 0.5846, 0.3283, 0.8011], ["O", 0.7893, 0.9692, 0.9598], ["Zn", 0.8451, 0.3625, 0.6015], ["Zn", 0.2502, 0.9509, 0.5427], ["Zn", 0.4499, 0.071, 0.7832], ["Zn", 0.3134, 0.8984, 0.9231], ["Zn", 0.7244, 0.3616, 0.8661], ["Al", 0.5319, 0.7178, 0.7087], ["O", 0.0014, 0.0363, 0.6438], ["Zn", 0.6261, 0.5993, 0.6273], ["Zn", 0.4244, 0.4276, 0.5121], ["O", 0.7101, 0.2532, 0.4438], ["N", 0.8645, 0.8664, 0.4067], ["O", 0.5012, 0.0617, 0.4353], ["O", 0.2, 0.9002, 0.7215], ["Zn", 0.2326, 0.7105, 0.7104], ["Zn", 0.3988, 0.4674, 0.6902], ["Zn", 0.8787, 0.963, 0.6081], ["O", 0.5944, 0.4896, 0.5097], ["O", 0.0541, 0.2746, 0.8794], ["Zn", 0.6575, 0.0981, 0.4599], ["Zn", 0.201, 0.5272, 0.5485], ["O", 0.2428, 0.1829, 0.6424], ["O", 0.5445, 0.7361, 0.5972], ["O", 0.0543, 0.3032, 0.6872], ["Zn", 0.9665, 0.2565, 0.8268], ["N", 0.0247, 0.0024, 0.4426], ["N", 0.3666, 0.8787, 0.9787], ["N", 0.0719, 0.3314, 0.7873], ["O", 0.2508, 0.4701, 0.4993], ["N", 0.2339, 0.7361, 0.444], ["O", 0.9297, 0.828, 0.7], ["O", 0.4528, 0.9664, 0.623], ["O", 0.7108, 0.9228, 0.6318], ["O", 0.9634, 0.2495, 0.5814], ["O", 0.197, 0.1029, 0.5609], ["Zn", 0.1474, 0.85, 0.7716], ["N", 0.8582, 0.3734, 0.9788], ["Al", 0.959, 0.3489, 0.9198], ["O", 0.5078, 0.6965, 0.9581], ["O", 0.3803, 0.5178, 0.5641], ["Zn", 0.597, 0.6273, 0.4713], ["Al", 0.6094, 0.6168, 0.9212], ["Zn", 0.4086, 0.3815, 0.9314], ["O", 0.4619, 0.5343, 0.9065], ["Zn", 0.2578, 0.6972, 0.8504], ["O", 0.174, 0.5332, 0.8403], ["Zn", 0.2749, 0.9774, 0.8371], ["N", 0.8025, 0.3067, 0.6527], ["Zn", 0.8997, 0.6361, 0.4699], ["Zn", 0.9473, 0.9494, 0.8355], ["O", 0.8959, 0.4799, 0.7335], ["N", 0.1111, 0.6592, 0.7533], ["Zn", 0.6868, 0.1083, 0.8274], ["Zn", 0.4634, 0.6231, 0.7806], ["Al", 0.6368, 0.8644, 0.5179], ["O", 0.7414, 0.3659, 0.8075], ["O", 0.5286, 0.4557, 0.6486], ["Zn", 0.8702, 0.9132, 0.4629], ["N", 0.0261, 0.5224, 0.4439], ["O", 0.6448, 0.1354, 0.9908], ["Zn", 0.122, 0.504, 0.7812], ["O", 0.3997, 0.6213, 0.7187]]}, "structure_after_r2scan": {"lattice_angstrom": [[10.88, 0.0, 0.0], [0.0, 10.88, 0.0], [0.0, 0.0, 34.399]], "sites_fractional": [["Si", 0.9792, 0.97, 0.3967], ["Si", 0.2745, 0.2633, 0.3964], ["Si", 0.9863, 0.4765, 0.3982], ["Si", 0.276, 0.7711, 0.3966], ["Si", 0.4802, 0.986, 0.3931], ["Si", 0.7672, 0.2769, 0.3993], ["Si", 0.4685, 0.4855, 0.3959], ["Si", 0.7725, 0.7506, 0.3981], ["Si", 0.1249, 0.3684, 0.3579], ["Si", 0.3744, 0.125, 0.3537], ["Si", 0.1272, 0.8731, 0.3565], ["Si", 0.3693, 0.625, 0.3546], ["Si", 0.6228, 0.3792, 0.3587], ["Si", 0.8714, 0.1235, 0.3597], ["Si", 0.6276, 0.8667, 0.3591], ["Si", 0.8806, 0.6176, 0.3563], ["Si", 0.9972, 0.2463, 0.318], ["Si", 0.2474, 0.9992, 0.316], ["Si", 0.0017, 0.7477, 0.3171], ["Si", 0.2448, 0.4973, 0.3168], ["Si", 0.5036, 0.2521, 0.3169], ["Si", 0.7483, 0.9981, 0.3186], ["Si", 0.5002, 0.7496, 0.317], ["Si", 0.7491, 0.499, 0.3172], ["Si", 0.125, 0.125, 0.2767], ["Si", 0.375, 0.375, 0.2767], ["Si", 0.125, 0.625, 0.2767], ["Si", 0.375, 0.875, 0.2767], ["Si", 0.625, 0.125, 0.2767], ["Si", 0.875, 0.375, 0.2767], ["Si", 0.625, 0.625, 0.2767], ["Si", 0.875, 0.875, 0.2767], ["Si", 0.0, 0.0, 0.2372], ["Si", 0.25, 0.25, 0.2372], ["Si", 0.0, 0.5, 0.2372], ["Si", 0.25, 0.75, 0.2372], ["Si", 0.5, 0.0, 0.2372], ["Si", 0.75, 0.25, 0.2372], ["Si", 0.5, 0.5, 0.2372], ["Si", 0.75, 0.75, 0.2372], ["Si", 0.125, 0.375, 0.1977], ["Si", 0.375, 0.125, 0.1977], ["Si", 0.125, 0.875, 0.1977], ["Si", 0.375, 0.625, 0.1977], ["Si", 0.625, 0.375, 0.1977], ["Si", 0.875, 0.125, 0.1977], ["Si", 0.625, 0.875, 0.1977], ["Si", 0.875, 0.625, 0.1977], ["Si", 0.0, 0.25, 0.1581], ["Si", 0.25, 0.0, 0.1581], ["Si", 0.0, 0.75, 0.1581], ["Si", 0.25, 0.5, 0.1581], ["Si", 0.5, 0.25, 0.1581], ["Si", 0.75, 0.0, 0.1581], ["Si", 0.5, 0.75, 0.1581], ["Si", 0.75, 0.5, 0.1581], ["Si", 0.125, 0.125, 0.1186], ["Si", 0.375, 0.375, 0.1186], ["Si", 0.125, 0.625, 0.1186], ["Si", 0.375, 0.875, 0.1186], ["Si", 0.625, 0.125, 0.1186], ["Si", 0.875, 0.375, 0.1186], ["Si", 0.625, 0.625, 0.1186], ["Si", 0.875, 0.875, 0.1186], ["Si", 0.0014, 0.0011, 0.0788], ["Si", 0.2509, 0.2485, 0.0774], ["Si", 0.9967, 0.5037, 0.0792], ["Si", 0.2485, 0.7522, 0.0795], ["Si", 0.4968, 0.0009, 0.0769], ["Si", 0.754, 0.2501, 0.0787], ["Si", 0.4989, 0.5021, 0.0793], ["Si", 0.7471, 0.7514, 0.0778], ["Si", 0.1228, 0.3778, 0.0406], ["Si", 0.3701, 0.1239, 0.0341], ["Si", 0.1257, 0.8781, 0.0394], ["Si", 0.3766, 0.6311, 0.0408], ["Si", 0.6298, 0.3828, 0.0408], ["Si", 0.8848, 0.1274, 0.038], ["Si", 0.6221, 0.8737, 0.0369], ["Si", 0.8723, 0.6279, 0.0381], ["Si", 0.979, 0.2849, 0.9985], ["Si", 0.2594, 0.9757, 0.9943], ["Si", 0.0219, 0.732, 0.0007], ["Si", 0.2314, 0.5219, 0.0036], ["Si", 0.5349, 0.2313, 0.0024], ["Si", 0.742, 0.0147, 0.0008], ["Si", 0.473, 0.7721, 0.9968], ["Si", 0.7664, 0.4884, 0.997], ["Zn", 0.9942, 0.2879, 0.7383], ["O", 0.98, 0.7789, 0.9568], ["O", 0.4558, 0.2215, 0.5096], ["O", 0.9723, 0.7905, 0.5935], ["Zn", 0.7828, 0.8073, 0.6766], ["O", 0.7836, 0.5255, 0.5941], ["Zn", 0.2009, 0.3764, 0.8685], ["N", 0.9284, 0.9422, 0.8887], ["Zn", 0.51, 0.5326, 0.8519], ["O", 0.7162, 0.9493, 0.4819], ["Zn", 0.2011, 0.5679, 0.458], ["Zn", 0.1511, 0.7526, 0.5942], ["O", 0.9734, 0.8931, 0.7821], ["O", 0.0082, 0.5001, 0.9076], ["O", 0.7542, 0.2251, 0.5348], ["N", 0.6635, 0.7573, 0.8918], ["Zn", 0.0924, 0.8801, 0.6711], ["O", 0.2415, 0.2031, 0.4388], ["O", 0.8555, 0.4891, 0.5034], ["O", 0.5048, 0.4496, 0.8013], ["Zn", 0.3513, 0.6324, 0.9365], ["N", 0.2126, 0.7475, 0.6515], ["O", 0.4795, 0.2333, 0.59], ["Zn", 0.4232, 0.405, 0.6071], ["Zn", 0.3496, 0.1884, 0.5537], ["Zn", 0.5978, 0.979, 0.6751], ["O", 0.234, 0.724, 0.9064], ["Al", 0.5932, 0.8857, 0.6], ["O", 0.989, 0.5699, 0.659], ["Zn", 0.0903, 0.1461, 0.4631], ["Zn", 0.7044, 0.1456, 0.7231], ["Al", 0.2233, 0.2969, 0.6735], ["O", 0.9078, 0.0091, 0.5527], ["O", 0.601, 0.7154, 0.7565], ["Zn", 0.7413, 0.5725, 0.5405], ["O", 0.7479, 0.6793, 0.4401], ["O", 0.5345, 0.2879, 0.9578], ["Zn", 0.763, 0.6683, 0.8554], ["O", 0.5198, 0.76, 0.5025], ["O", 0.1886, 0.8325, 0.8251], ["Zn", 0.437, 0.6842, 0.5574], ["Zn", 0.9898, 0.6357, 0.712], ["O", 0.277, 0.4317, 0.6472], ["O", 0.2987, 0.4754, 0.9636], ["N", 0.1892, 0.0128, 0.9497], ["Zn", 0.6429, 0.2973, 0.657], ["O", 0.704, 0.5433, 0.9582], ["Zn", 0.3723, 0.9609, 0.7272], ["Zn", 0.3735, 0.1168, 0.4698], ["Zn", 0.5977, 0.1553, 0.5499], ["Zn", 0.9315, 0.1689, 0.6668], ["O", 0.7527, 0.7504, 0.5344], ["Zn", 0.9164, 0.8302, 0.5401], ["O", 0.8773, 0.3747, 0.4075], ["N", 0.8194, 0.2636, 0.9053], ["Zn", 0.2093, 0.2263, 0.7974], ["Zn", 0.1146, 0.1389, 0.6068], ["O", 0.2821, 0.778, 0.5572], ["Zn", 0.4461, 0.1876, 0.7217], ["O", 0.8851, 0.1424, 0.7246], ["O", 0.3108, 0.2718, 0.8991], ["O", 0.295, 0.9634, 0.4875], ["O", 0.3729, 0.3727, 0.4059], ["O", 0.6652, 0.6763, 0.6765], ["Zn", 0.9002, 0.964, 0.7356], ["N", 0.5627, 0.1547, 0.6798], ["O", 0.7169, 0.9479, 0.7228], ["O", 0.3839, 0.8764, 0.4057], ["O", 0.8636, 0.1083, 0.8268], ["O", 0.5999, 0.9641, 0.5546], ["Zn", 0.0049, 0.5488, 0.8549], ["N", 0.1258, 0.6234, 0.9884], ["Zn", 0.837, 0.487, 0.783], ["Zn", 0.4304, 0.1322, 0.6364], ["Zn", 0.1888, 0.1758, 0.9291], ["O", 0.1055, 0.5702, 0.5851], ["N", 0.886, 0.6141, 0.8203], ["Zn", 0.9939, 0.3932, 0.4822], ["Zn", 0.3787, 0.8081, 0.473], ["N", 0.3279, 0.1274, 0.8175], ["Zn", 0.0892, 0.6384, 0.9325], ["Zn", 0.6355, 0.8807, 0.7678], ["Zn", 0.7298, 0.3559, 0.4953], ["Al", 0.911, 0.1675, 0.5412], ["O", 0.5862, 0.2057, 0.7649], ["Zn", 0.1298, 0.8615, 0.4626], ["Zn", 0.977, 0.7143, 0.7865], ["O", 0.4381, 0.6908, 0.8316], ["O", 0.4062, 0.9595, 0.879], ["O", 0.0504, 0.2637, 0.9554], ["Zn", 0.4197, 0.1645, 0.8655], ["Zn", 0.8716, 0.105, 0.8923], ["Zn", 0.3646, 0.8308, 0.6445], ["O", 0.6759, 0.5197, 0.8765], ["Zn", 0.7229, 0.2744, 0.9517], ["Zn", 0.1639, 0.5652, 0.641], ["O", 0.9927, 0.2299, 0.4998], ["Zn", 0.5341, 0.8394, 0.8609], ["O", 0.5875, 0.9624, 0.8139], ["Zn", 0.9033, 0.4232, 0.6773], ["O", 0.4757, 0.8491, 0.6936], ["O", 0.4915, 0.5548, 0.4358], ["Zn", 0.0391, 0.9327, 0.9324], ["Zn", 0.784, 0.8634, 0.9152], ["O", 0.3303, 0.315, 0.7128], ["Zn", 0.9338, 0.6184, 0.6055], ["O", 0.5812, 0.2319, 0.8467], ["O", 0.9836, 0.782, 0.4905], ["Al", 0.5993, 0.3195, 0.8017], ["O", 0.7934, 0.9705, 0.9596], ["Zn", 0.8549, 0.3528, 0.6], ["Zn", 0.2633, 0.9413, 0.5422], ["Zn", 0.4581, 0.0653, 0.7837], ["Zn", 0.3172, 0.8941, 0.9235], ["Zn", 0.7264, 0.3552, 0.869], ["Al", 0.5445, 0.7087, 0.7086], ["O", 0.0146, 0.026, 0.6433], ["Zn", 0.6397, 0.5904, 0.6272], ["Zn", 0.4362, 0.4213, 0.5103], ["O", 0.7193, 0.2483, 0.4443], ["N", 0.8682, 0.8666, 0.4063], ["O", 0.5086, 0.0587, 0.434], ["O", 0.2133, 0.8907, 0.7209], ["Zn", 0.2428, 0.7003, 0.7097], ["Zn", 0.4112, 0.46, 0.6892], ["Zn", 0.8919, 0.9549, 0.6074], ["O", 0.6063, 0.483, 0.5085], ["O", 0.0549, 0.2761, 0.8759], ["Zn", 0.6644, 0.0916, 0.4584], ["Zn", 0.2143, 0.5187, 0.5475], ["O", 0.2567, 0.1726, 0.6428], ["O", 0.5543, 0.7272, 0.5977], ["O", 0.067, 0.2959, 0.6859], ["Zn", 0.9572, 0.2566, 0.8247], ["N", 0.0313, 0.999, 0.4429], ["N", 0.3683, 0.8737, 0.9795], ["N", 0.0755, 0.3253, 0.7868], ["O", 0.2628, 0.4637, 0.4982], ["N", 0.2422, 0.7326, 0.4438], ["O", 0.9417, 0.8185, 0.6993], ["O", 0.4657, 0.9565, 0.6234], ["O", 0.7239, 0.9134, 0.6314], ["O", 0.9791, 0.2404, 0.582], ["O", 0.2127, 0.0932, 0.5615], ["Zn", 0.1596, 0.8399, 0.7709], ["N", 0.8568, 0.3685, 0.9825], ["Al", 0.9678, 0.3425, 0.9167], ["O", 0.5121, 0.6942, 0.9578], ["O", 0.3931, 0.5086, 0.5632], ["Zn", 0.6068, 0.6212, 0.4705], ["Al", 0.6137, 0.6119, 0.9214], ["Zn", 0.4128, 0.3799, 0.9324], ["O", 0.4662, 0.5305, 0.9062], ["Zn", 0.2657, 0.6893, 0.8503], ["O", 0.1823, 0.5255, 0.8396], ["Zn", 0.281, 0.9698, 0.8372], ["N", 0.8146, 0.2967, 0.6515], ["Zn", 0.9101, 0.6313, 0.469], ["Zn", 0.9531, 0.9434, 0.8345], ["O", 0.9028, 0.4744, 0.7323], ["N", 0.1211, 0.6512, 0.7527], ["Zn", 0.6926, 0.0986, 0.8277], ["Zn", 0.4758, 0.6145, 0.7803], ["Al", 0.6459, 0.8583, 0.5175], ["O", 0.7579, 0.3543, 0.8092], ["O", 0.5419, 0.4469, 0.6482], ["Zn", 0.8783, 0.9093, 0.4636], ["N", 0.0353, 0.5179, 0.4435], ["O", 0.6466, 0.1318, 0.9917], ["Zn", 0.1297, 0.4961, 0.7807], ["O", 0.4117, 0.613, 0.7183]]}, "definitions": "The barrier for holes is the channel's valence edge less the insulator's, and that for electrons is the insulator's conduction edge less the channel's. By our own rule, the glass's valence edge passes over one filled level for every 20 anions, which in oxides usually puts it 0.2 to 0.7 eV under the highest, and with nitrogen can put it further. Its conduction edge passes over up to as many empty levels that are spread over fewer than ten atoms.", "notes_on_the_results": {"why_null": "Most of this design's stacks have no gap, so charge can cross their interfaces and pin the line-up. The mean barriers are left null, as are those of each stack with no gap."}, "run_times": ["r²SCAN and HSE06 on the channel's crystal in our DFT code (8 atoms): 26 s on 16 vCPUs (Intel Xeon).", "melt, quench and vibrations of the glass with PET-MAD, 6 runs (137 atoms): 1,464 to 2,942 s each on 4 vCPUs (AMD EPYC, Intel Xeon).", "r²SCAN relaxation of the glass in our DFT code, 6 runs (137 atoms): 277 to 1,744 s each on 16 vCPUs (Intel Xeon).", "levels of the glass in our DFT code, once with HSE06 and twice with dielectric-dependent PBE0, 6 runs (137 atoms): 796 to 1,626 s each on 16 vCPUs (Intel Xeon).", "melt and quench of the insulator on the channel with PET-MAD, 10 runs (259 atoms): 1,018 to 1,546 s each on 16 vCPUs (AMD EPYC, Intel Xeon).", "r²SCAN relaxation of the stack in our DFT code, 10 runs (259 atoms): 207 to 738 s each on 16 vCPUs (AMD EPYC, Intel Xeon)."]}